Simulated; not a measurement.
{"formula": "LaGaOS2", "space_group": "Pca2_1", "property": "Pockels effect", "method": {"name": "r²SCAN perturbation theory for χ⁽²⁾, the Raman tensors, the Born charges and the vibrations at Γ, in a clamped cell at 0 K and at low optical frequency", "program": "The DFT code, with our own scripts for combining those by Veithen, Gonze and Ghosez's formula", "known_error": "In our tests on ten bulk crystals with gaps over 1.5 eV in r²SCAN, a main entry was typically 16% from the measured one and 0.6 to 1.3 times it, but three or four times off against films of AlN and GaN, and other entries were rougher."}, "notes": ["r is in Voigt's notation, with x, y and z along a, b and c. Symmetry gives the entries that aren't listed, and all change sign in the inverted crystal.", "Each largest value is over all polarisations of the light and directions of the field. The field's sense, which isn't given, is the one that makes r positive, and its parts' signs follow that.", "A field E changes the refractive index n by −n³rE/2.", "The remaining notes are on the crystal's structure and ground state.", "The gap in r²SCAN is typically 20 to 30% too narrow, by our tests."], "caution": "The crystal's structure or ground state is in some doubt; see the notes after the results.", "structure": {"cell": {"a": 5.909, "b": 11.695, "c": 5.845}, "sites": [["La", "4a", 0.0011, 0.103, 0], ["Ga", "4a", 0.0758, 0.4009, 0.4155], ["O", "4a", 0.2495, 0.9991, 0.2479], ["S", "4a", 0.0091, 0.7745, 0.0024], ["S", "4a", 0.048, 0.4197, 0.0204]], "relaxed_in": "r²SCAN", "starting_structure": "a guess, made by putting other elements into another crystal's structure, and relaxing or resizing it with learned potentials"}, "values": {"largest_r_pm_per_V": 1.18, "largest_n3r_pm_per_V": 14.9, "largest_n3r_over_the_permittivity_along_the_field_pm_per_V": 1.12, "of_the_largest_r": {"light_polarised": "along c", "field": "along c", "electrons_part_pm_per_V": 1.04, "ions_part_pm_per_V": 0.14, "clamped_permittivity_along_the_field": 15.8, "vibrations_that_give_most": [{"frequency_cm-1": 156, "part_pm_per_V": 0.8, "kinetic_energy": "77% on S and 18% on Ga"}, {"frequency_cm-1": 225, "part_pm_per_V": -0.45, "kinetic_energy": "80% on S and 19% on Ga"}, {"frequency_cm-1": 55, "part_pm_per_V": -0.45, "kinetic_energy": "42% on Ga, 37% on La and 18% on S"}]}, "of_the_largest_n3r_over_the_permittivity": {"light_polarised": "at θ = 40° from z and φ = 90° from x", "field": "at θ = 78° from z and φ = −90° from x", "refractive_index": 2.345, "r_pm_per_V": 1.08, "electrons_part_pm_per_V": 0.68, "ions_part_pm_per_V": 0.4, "clamped_permittivity_along_the_field": 12.5, "vibrations_that_give_most": [{"frequency_cm-1": 107, "part_pm_per_V": 0.35, "kinetic_energy": "52% on La, 26% on S and 22% on Ga"}, {"frequency_cm-1": 383, "part_pm_per_V": -0.2, "kinetic_energy": "59% on S, 23% on O and 15% on Ga"}]}, "r_pm_per_V": {"r33": 1.18, "r42": -1.05, "r23": -0.84, "r13": -0.46, "r51": -0.39}, "electrons_parts_pm_per_V": {"r33": 1.04, "r42": -0.63, "r23": -0.62, "r13": -0.25, "r51": -0.24}, "ions_parts_pm_per_V": {"r33": 0.14, "r42": -0.42, "r23": -0.23, "r13": -0.22, "r51": -0.15}, "refractive_indices_for_light_polarised": {"along a": 2.283, "along b": 2.365, "along c": 2.332}}, "ground_state": {"method": "r²SCAN", "program": "dft", "energy_above_hull_meV_per_atom": 0, "magnetic_order": "none"}, "notes_on_the_results": {"notes": ["The electrons' response keeps r²SCAN's own gap, which is about 2.9 eV on its k-mesh, though a mesh can miss the band edges. The cell is clamped, as above its acoustic resonances, so the part that a piezoelectric strain adds is left out.", "The product n³r is largest for about the same light and field as r.", "The remaining notes are on the crystal's structure and ground state.", "Learned potentials relaxed some other structures of this formula and put them higher, and DFT didn't calculate them, so one may still be lower."]}, "run_times": {"this_property": ["r²SCAN DFPT Raman tensors and χ⁽²⁾ with their ground state (20 atoms, 32 k-points, further k-points of its own for the field's response): 4.4 min on 16 vCPUs (Intel Xeon).", "r²SCAN DFPT Γ-point phonons, permittivity and Born charges with their ground state (20 atoms, 48 k-points, further k-points of its own for the field's response): 2.2 min on 16 vCPUs (Intel Xeon).", "Together these used 1.8 vCPU-hours."]}}